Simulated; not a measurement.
{"formula": "Mg2ZnTe3", "space_group": "Cc", "property": "point defect", "of": {"defect": "Te vacancy", "site": ["Te", "4a", 0.3824, 0.077, 0.1364]}, "method": {"name": "r²SCAN+rVV10 supercell at one k-point, searched from several starting structures in PBEsol, corrected for its size, and set against HSE06's band edges", "program": "VASP 6.6.1, with our DFT code for the band edges and the permittivity, and pydefect 0.10.1 for the correction", "known_error": "Seven anion vacancies' levels were 0.6 eV from measured ones on average; formation energies were 0.5 eV off for Schottky and Frenkel pairs, nearly all in halides, and a like calculation of neutral oxygen vacancies was 0.8 eV off."}, "notes": ["The remaining notes are on the crystal's structure and ground state.", "The gap in r²SCAN+rVV10 is typically 20 to 30% too narrow, by our tests.", "With spin–orbit coupling a gap in r²SCAN+rVV10 is usually too narrow, so it needn't be nearer the real one than the gap without."], "caution": "Some of these results are doubtful; see the notes after them.", "structure": {"cell": {"a": 7.737, "b": 13.444, "c": 7.714, "beta": 109.17}, "sites": [["Mg", "4a", 0, 0.0841, 0], ["Mg", "4a", 0.0006, 0.253, 0.5006], ["Zn", "4a", 0.0012, 0.4199, 0.0014], ["Te", "4a", 0.3633, 0.4159, 0.1189], ["Te", "4a", 0.3799, 0.2421, 0.6199], ["Te", "4a", 0.3824, 0.077, 0.1364]], "relaxed_in": "r²SCAN+rVV10", "starting_structure": "a calculated one from the Alexandria database"}, "values": {"host_band_gap_eV": 2.93, "stable_charges": [2, 0, -2], "transition_levels": [{"charges": "+2/0", "above_valence_band_eV": 1.36, "below_conduction_band_eV": 1.57}, {"charges": "0/-2", "above_valence_band_eV": 2.24, "below_conduction_band_eV": 0.69}], "formation_energy_with_fermi_level_at_valence_band_top_eV": {"+2": -0.04, "+1": 1.52, "0": 2.69, "-1": 5.07, "-2": 7.17, "-3": 10.64}, "formation_energy_with_fermi_level_in_mid_gap_eV": 2.69, "growth_for_these_energies": {"favours_the_defect": "most", "chemical_potentials_from_elements_at_0_K_eV": {"Te": -1.07}, "in_equilibrium_with": ["the phases into which the crystal would decompose, in its place", "elemental Zn", "solid ZnTe from the Materials Project"]}, "opposite_growth": {"chemical_potentials_from_elements_at_0_K_eV": {"Te": -0.09}, "in_equilibrium_with": ["the phases into which the crystal would decompose, in its place", "solid MgTe from the Materials Project", "solid MgTe₂ from the Materials Project"], "adds_to_formation_energy_eV": 0.98}, "capture_of_a_carrier": {"charge_before": 1, "captures": "hole", "zero_phonon_line_eV": 1.56, "relaxation_energy_eV": 1.2, "mean_phonon_energy_meV": 18, "huang_rhys_factor": 67.0, "classical_barrier_to_nonradiative_capture_eV": 0.03, "emission_peak_if_radiative_eV": null, "emission_width_at_300_K_eV": null}}, "ground_state": {"method": "r²SCAN+rVV10", "program": "our DFT code", "energy_above_hull_meV_per_atom": 14, "magnetic_order": "none"}, "notes_on_the_results": {"notes": ["Charges from +2 to −4 were calculated, in a supercell of 48 atoms whose images lie 11.8 Å apart. There, at one mean-value k-point, away from Γ, VASP relaxed 21 defect structures with PBEsol, and then, with r²SCAN+rVV10, the best at each charge that the defect held. A relaxation stops, often at its first step in the second functional, once it is predicted to gain under 4 meV more in the first or 8 meV in the second, and that gain is counted. One that runs out of steps may have up to 50 meV left. The size correction (after Kumagai and Oba) uses a static permittivity of 8.2. Of three sites it is on the one that is lowest at a charge of +2, by 0.14 and 0.16 eV in PBEsol. Its other charges were started only there, and on another site its levels may differ.", "Aligned by the mean electrostatic potential, HSE06's valence-band top lies 0.27 eV below r²SCAN+rVV10's, and its conduction-band bottom 0.06 eV above r²SCAN+rVV10's, whose gap is 2.59 eV with the supercell's settings. These values leave out spin–orbit coupling, which narrows the ground state's gap by 0.25 eV. Unless it is said below, a deep level stays put while those edges move, so its depth changes by that edge's shift.", "The level (+2/0) takes more than one electron at once (negative U), and there the charge +1 lies 0.20 eV higher. The level (0/−2) takes more than one electron at once (negative U), and there the charge −1 lies 0.14 eV higher.", "At a charge of +2, its 2 nearest Zn (at first 2.65 Å away) move about 0.7 Å outwards, and its 2 nearest Mg (at first 2.79 Å away) move about 0.7 Å outwards. At a charge of 0, its 2 nearest Zn (at first 2.65 Å away) move by up to 0.7 Å outwards and 0.8 Å inwards, and its 2 nearest Mg (at first 2.79 Å away) move about 0.5 Å inwards. At a charge of −2, one Zn atom nearby moves 1.4 Å, and then has 1 Mg at 2.66 Å and 2 Te at 2.85 Å, while one other Zn atom moves 1.2 Å towards the site.", "These energies put the crystal 14 meV per atom above its competing phases of other formulas, which is within the functional's error, so it is taken as level with them, which narrows the chemical potentials' range or fixes them.", "At a charge of +1 the defect can capture a hole from the valence-band top, which frees 1.56 eV. The atoms then move, by 8.7 amu^½ Å in mass-weighted distance, and give 1.20 eV to phonons, so the emission peaks at 0.36 eV. Of that relaxation, 0.14 eV is the correction for the cell's size, mostly for the ions' polarisation beyond it. The motion and its forces are only those within the cell. By the forces that set off that motion, the phonons' mean energy is 18 meV, and so the Huang–Rhys factor is 67. That makes the band 0.35 eV wide at half its height in the cold, and 0.60 eV at 300 K. The two states' parabolas cross 0.03 eV up, which is the classical barrier to capture without light. Any error in HSE06's gap passes into these energies. This capture is at the level (+2/+1), 1.56 eV above the valence-band top and 1.37 eV below the conduction-band bottom. That isn't among the levels above, since the state at a charge of +1 misses being stable by 0.20 eV where it comes nearest. In that state, with one unpaired electron and 50% of the atoms' spin on two Mg and one Te, its 2 nearest Zn (at first 2.65 Å away) move about 0.65 Å outwards, and its 2 nearest Mg (at first 2.79 Å away) move about 0.25 Å inwards. Stiff modes rule the phonons' mean energy, so the Huang–Rhys factor is a lower bound. By these energies so much of what the capture frees goes to phonons that it would hardly give light, so its peak and width are only for information. In our tests in GaN, this method's emission peaks were 0.15 to 0.9 eV too low.", "With the Fermi level at the valence-band top, the formation energy is 14.31 eV at a charge of −4. By these runs that charge is never stable, and in a larger cell the defect may not keep it.", "With the Fermi level less than 0.02 eV above the valence-band top its energy is below zero, so it would form until it had pushed the Fermi level back.", "The size correction reaches 2.3 eV, so the energy at a charge of −3 is less sure. Only the nearest neighbours are listed, so longer bonds may be left out. HSE06 often makes so wide a gap too narrow, by a few tenths of an eV or, in the widest, by over 2 eV, so levels may lie further from one edge or both than is given, and one just inside the true gap may be missed. The edges' error also passes into the formation energies of charged states, and of those with a shallow or localised carrier."]}, "run_times": {"this_property": ["Our DFT code, r²SCAN single point, 2 runs (12 atoms): 28 s (3×3×3 k-mesh) and 40 s (5×5×5 k-mesh) on 4 vCPUs.", "Our DFT code, r²SCAN single point with band energies, 3 runs (12 atoms): from 17 s (4×4×4 k-mesh, bands at 4 k-points) to 2.6 min (3×3×3 k-mesh, bands at 80 k-points) on 4 vCPUs, summing to 3.2 min.", "Our DFT code, HSE06 single point with band energies (12 atoms, 3×3×3 k-mesh, bands at 3 k-points): 75 s on 16 vCPUs (AMD EPYC).", "Our DFT code, r²SCAN DFPT Γ-point phonons, permittivity and Born charges with their ground state (12 atoms, 36 k-points, further k-points of its own for the field's response): 8.8 min on 4 vCPUs (Intel Xeon Platinum 8259CL).", "pydefect, finite-size charge corrections, 26 runs: 2 to 4 s each on 4 vCPUs, summing to 67 s.", "Its runs, timed or not, include those on the perfect crystal, and any on an element, but not those behind its hull of competing phases."]}}